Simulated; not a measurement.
{"formula": "InF3", "space_group": "R-3c", "property": "point defect", "of": {"defect": "Sm on In's site"}, "method": {"name": "HSE06 supercell at one k-point, with the atoms held where r²SCAN left them after a search in PBEsol, and corrected for its size, with the 4f electrons of Sm held in the core, as many as Sm³⁺ has", "program": "VASP 6.6.1, with our DFT code for the band gap and the permittivities, and pydefect 0.10.1 for the correction", "known_error": "This sort of defect wasn't checked systematically, but donors' levels deeper than 0.1 eV were 0.3 eV from measured ones on average, and anion vacancies' 0.5 eV; any level at which the 4f shell of Sm gains or loses an electron is missing, and so is any charge that needs one; it binds localised holes less deeply than our study in r²SCAN, by up to 2 eV in the widest gaps."}, "notes": ["Charges from +2 to −2 were calculated, in a supercell of 64 atoms whose images lie 10.6 Å apart. There, at one mean-value k-point, away from Γ, VASP relaxed 16 defect structures with PBEsol, and then, with r²SCAN, the best at each charge that the defect held. A relaxation stops, often at its first step in the second functional, once it is predicted to gain under 4 meV more in the first or 8 meV in the second, and that gain is counted. One that runs out of steps may have up to 50 meV left. The size correction (after Kumagai and Oba) uses a static permittivity of 5.8 to 6.5 by axis.", "An electron that might trap itself beside it wasn't sought.", "The remaining notes are on the crystal's structure and ground state.", "The gap of a halide in r²SCAN is typically 25 to 35% too narrow, by our tests."], "caution": "Some of these results are doubtful; see the notes after them.", "values": {"stable_charges": null, "transition_levels": null}, "structure": {"cell": {"a": 5.294, "c": 14.604}, "sites": [["In", "6b", 0, 0, 0], ["F", "18e", 0.3667, 0, 0.25]], "relaxed_in": "r²SCAN", "starting_structure": "a measured one from the Crystallography Open Database"}, "ground_state": {"method": "r²SCAN", "program": "our DFT code", "energy_above_hull_meV_per_atom": 0, "magnetic_order": "none"}, "notes_on_the_results": {"notes": ["VASP then ran HSE06 on two of the defect's structures and on the perfect cell, with the atoms held. Those are the states that were stable in r²SCAN or might become so, and the hybrid hasn't tested any other charge. The valence-band top is the perfect cell's highest level, moved by r²SCAN's step from its k-point to the true top, and the gap of 6.5 eV is HSE06's by our DFT code.", "Its levels in HSE06 aren't settled, since the study in r²SCAN, with self-interaction taken out, traps a hole on it, and the hybrid binds it less than that study does, and by under 0.6 eV if at all, on a structure from that study.", "Counting from the valence-band top, the study from r²SCAN's energies, in the same gap, has (+1/0) at 1.99 eV. That study's energy at a charge of +1 isn't plain r²SCAN's, whose self-interaction tends to spread a carrier. The trapped hole's energy is taken from its orbital, as calculated in the same structure without that carrier.", "These further numbers aren't settled. By HSE06's own states, at +1 and 0, (+1/0) lies 0.15 eV above the valence-band top."]}, "run_times": {"this_property": ["Our DFT code, r²SCAN single point (8 atoms, 108 k-points): 9 s on 4 vCPUs (Intel Xeon Platinum 8375C).", "Our DFT code, HSE06 single point with band energies (8 atoms, 50 k-points, bands at 2 k-points): 12 s on 16 vCPUs (AMD EPYC).", "Our DFT code, r²SCAN single point with band energies (8 atoms, 196 k-points, bands at 4 k-points): 7 s on 4 vCPUs (AMD EPYC).", "Our DFT code, r²SCAN DFPT Γ-point phonons, permittivity and Born charges with their ground state (8 atoms, 108 k-points, further k-points of its own for the field's response): 16 s on 16 vCPUs (AMD EPYC).", "pydefect, finite-size charge corrections, 19 runs: 2 to 3 s each on 4 vCPUs, summing to 51 s.", "Its runs, timed or not, include those on the perfect crystal, and the semilocal search for the defect's structures."]}}